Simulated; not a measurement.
{"material": "PdBi₂ on 4H-SiC(000-1)", "family": "contacts to silicon carbide", "design": {"semiconductor": "4H-SiC", "face": "(000-1)", "contact": "PdBi2"}, "name": "PdBi₂ on 4H-SiC(000-1)", "semiconductor": "4H-SiC", "semiconductor_face": "(000-1)", "contact": "PdBi2", "contact_structure": "relaxed from COD 9012855", "contact_space_group": "C2/m", "spin": "none, so any magnetic order is left out", "terminating_element": null, "segregated_element": null, "method": "Periodic cells of alternating semiconductor and contact, each with two interfaces and its own orientation of the contact, which takes the strain. The learned potential PET-MAD chose each cell's endings and arrangement. Our DFT code then relaxed all but the semiconductor's middle in r²SCAN (PAW, 480 eV). A barrier joins r²SCAN's Fermi level to the bulk's HSE06 band edges through the electrostatic potential in that middle, with spin–orbit coupling in the valence edge. It is the named face's, and the interface energy is the mean of that face's and the opposite one's. The interface energy is against the bulk semiconductor and the strained contact, whose strain energy is the learned potential's, at the chemical potentials given, which are in the middle of any range that is left free, and against the pure element for any added atoms. That with no reservoir has each cell at the potentials that favour it least, of those that the two crystals allow. A relaxation has settled once its forces are under 0.12 eV/Å and the next step promises under 0.03 eV, or once they are under 0.35 eV/Å and two steps have gained under 0.03 eV.", "check_against_measurements": {"summary": "This method failed its comparison with measurements on such contacts. Against 8 published barriers of cleanly laid or reacted contacts on bare 6H-SiC, it was 0.39 eV off (root mean square), and 0.18 eV too high on average. Seven more, on oxygen-covered 3C-SiC, were 0.71 eV too low. Over all 15, the difference between two contacts was 0.51 eV off, which is worse than the 0.41 eV of predicting none, and had the right sign in only 12 of 23 pairs that differ by 0.2 eV or more. Most compounds, and interface energies, are unchecked. The calculated gaps are 0.11 to 0.14 eV under the measured ones in Hara's thesis (Kyoto University). So these values are this method's, and aren't known to be a real contact's.", "properties": {}}, "notes": ["with one cell, the barrier is that of the arrangement found, and another search could give a different one", "on this polar face the barrier is rough, as the potential's slope in the semiconductor's middle is followed in a straight line to the face", "every interface is clean and at 0 K; the search lets the outer 3 to 4 Å of each crystal mix, which for a reactive metal can take up most or all of the contact, as that may be only 11 Å thick", "the search is short and can miss the lowest arrangement, and the barriers have no image lowering or band bending", "the k-mesh is shifted to leave out the zone's centre, so states at a band's very edge aren't sampled; a negative barrier means that the Fermi level lies in the band, and its size is rough", "VASP supplied the band edges' small steps from the k-mesh to the true extrema, and the spin–orbit shift", "the search could add or remove outer atoms, so the element that meets the contact needn't be the one that usually ends this face"], "electron_barrier_eV": 1.11, "hole_barrier_eV": 2.03, "hse06_band_gap_eV": 3.14, "interface_energy_J_per_m2": 1.06, "interface_energy_with_no_reservoir_J_per_m2": 1.7, "values_are": "means over the cells", "cells_without_a_result": 0, "barrier_standard_error_eV": 0.27, "barrier_standard_error_is": "from the 0.27 eV by which such a contact's cells usually scatter", "chemical_potentials_against_the_elements_eV": {"Si": -0.36, "C": -0.36, "Pd": -0.3, "Bi": -0.15}, "cells": [{"contact_face": "(100)", "contact_strains_percent": [-4.7, -6.8], "area_angstrom2": 65.5, "formula": "C72Bi24Pd19Si81", "electron_barrier_eV": 1.11, "hole_barrier_eV": 2.03, "interface_energy_J_per_m2": 1.06, "rough_electron_barrier_at_the_opposite_face_eV": 1.74, "k_mesh": [6, 2, 1], "largest_force_eV_per_angstrom": 0.066, "relaxation_settled": true, "thickest_mixed_layer_angstrom": 0.0, "contact_atoms": 43, "contact_atoms_over_3.6_angstrom_from_the_semiconductors": 26, "structure_from_the_learned_potential": {"lattice_angstrom": [[4.614, 2.664, 0.0], [-6.152, 10.655, 0.0], [-1.396, 2.077, 41.193]], "species": ["Bi", "Bi", "Bi", "Pd", "Bi", "Bi", "Bi", "Pd", "Pd", "Pd", "Pd", "Pd", "Si", "Si", "Si", "Si", "Si", "Si", "Si", "Si", "Si", "C", "C", "C", "C", "C", "C", "C", "C", "Si", "Si", "Si", "Si", "Si", "Si", "Si", "Si", "C", "C", "C", "C", "C", "C", "C", "C", "Si", "Si", "Si", "Si", "Si", "Si", "Si", "Si", "C", "C", "C", "C", "C", "C", "C", "C", "Si", "Si", "Si", "Si", "Si", "Si", "Si", "Si", "C", "C", "C", "C", "C", "C", "C", "C", "Si", "Si", "Si", "Si", "Si", "Si", "Si", "Si", "C", "C", "C", "C", "C", "C", "C", "C", "Si", "Si", "Si", "Si", "Si", "Si", "Si", "Si", "C", "C", "C", "C", "C", "C", "C", "C", "Si", "Si", "Si", "Si", "Si", "Si", "Si", "Si", "C", "C", "C", "C", "C", "C", "C", "C", "Si", "Si", "Si", "Si", "Si", "Si", "Si", "Si", "C", "C", "C", "C", "C", "C", "C", "C", "Si", "Si", "Si", "Si", "Si", "Si", "Si", "Si", "C", "C", "C", "C", "C", "C", "C", "C", "Si", "Si", "Si", "Si", "Si", "Si", "Si", "Si", "Pd", "Pd", "Pd", "Pd", "Pd", "Pd", "Pd", "Bi", "Bi", "Bi", "Bi", "Bi", "Bi", "Bi", "Bi", "Bi", "Bi", "Bi", "Bi", "Pd", "Pd", "Pd", "Pd", "Pd", "Pd", "Bi", "Bi", "Bi", "Bi", "Bi", "Bi"], "cartesian_positions_angstrom": [[-2.028, 9.665, -15.498], [2.062, 4.67, -15.243], [0.23, 7.227, -15.212], [-0.808, 4.62, -14.901], [1.571, 1.167, -14.631], [-4.23, 7.755, -13.032], [3.99, 2.56, -12.918], [-2.813, 10.382, -12.898], [-1.319, 7.693, -12.798], [1.614, 7.851, -12.782], [1.279, 3.402, -12.784], [-1.399, 2.811, -12.751], [-0.613, 5.239, -12.643], [-3.05, 10.63, -10.504], [1.511, 2.728, -10.451], [-1.523, 7.97, -10.436], [-3.066, 5.329, -10.419], [-1.524, 2.676, -10.414], [-0.016, 5.328, -10.354], [-4.589, 7.985, -10.356], [4.603, 2.671, -10.308], [1.554, 0.911, -9.847], [1.534, 6.213, -9.78], [-1.53, 11.537, -9.776], [0.003, 8.871, -9.766], [-3.055, 8.88, -9.768], [3.066, 3.564, -9.749], [-1.549, 6.22, -9.726], [-0.008, 3.559, -9.719], [-4.606, 11.554, -7.912], [-3.067, 8.882, -7.884], [1.538, 6.219, -7.875], [-1.536, 11.539, -7.878], [0.002, 8.875, -7.873], [3.07, 3.559, -7.864], [-1.542, 6.219, -7.854], [-0.002, 3.554, -7.85], [-4.61, 9.777, -7.275], [-3.075, 12.431, -7.264], [0.006, 1.772, -7.256], [-1.534, 9.768, -7.253], [0.002, 7.104, -7.244], [-3.08, 7.109, -7.246], [1.537, 4.446, -7.241], [-1.544, 4.44, -7.239], [-3.076, 12.431, -5.36], [0.004, 1.774, -5.356], [-1.536, 9.769, -5.356], [-4.612, 9.773, -5.366], [0.001, 7.106, -5.35], [-3.078, 7.108, -5.353], [1.538, 4.444, -5.349], [-1.541, 4.441, -5.348], [-1.535, 11.546, -4.728], [1.54, 0.888, -4.724], [-0.001, 8.882, -4.72], [-3.077, 8.884, -4.724], [1.537, 6.217, -4.716], [-1.539, 6.218, -4.72], [3.077, 3.552, -4.724], [0.0, 3.551, -4.722], [-1.538, 11.543, -2.832], [1.538, 0.888, -2.832], [0.0, 8.879, -2.832], [-3.076, 8.879, -2.832], [1.538, 6.215, -2.832], [-1.538, 6.215, -2.832], [3.076, 3.552, -2.832], [0.0, 3.552, -2.832], [0.0, 10.655, -2.209], [-3.076, 10.655, -2.209], [-3.076, 5.327, -2.209], [-1.538, 7.991, -2.209], [-1.538, 2.664, -2.209], [0.0, 5.327, -2.209], [0.0, 0.0, -2.209], [1.538, 2.664, -2.209], [0.0, 10.655, -0.315], [-3.076, 10.655, -0.315], [-3.076, 5.327, -0.315], [-1.538, 7.991, -0.315], [-1.538, 2.664, -0.315], [0.0, 5.327, -0.315], [0.0, 0.0, -0.315], [1.538, 2.664, -0.315], [-1.538, 11.543, 0.315], [1.538, 0.888, 0.315], [0.0, 8.879, 0.315], [-3.076, 8.879, 0.315], [1.538, 6.215, 0.315], [-1.538, 6.215, 0.315], [3.076, 3.552, 0.315], [0.0, 3.552, 0.315], [-1.538, 11.543, 2.203], [1.538, 0.888, 2.203], [0.0, 8.879, 2.203], [-3.076, 8.879, 2.203], [1.538, 6.215, 2.203], [-1.538, 6.215, 2.203], [3.076, 3.552, 2.203], [0.0, 3.552, 2.203], [-3.076, 12.431, 2.826], [0.0, 1.776, 2.826], [-1.538, 9.767, 2.826], [-4.614, 9.767, 2.826], [0.0, 7.103, 2.826], [-3.076, 7.103, 2.826], [1.538, 4.44, 2.826], [-1.538, 4.44, 2.826], [-3.08, 12.43, 4.722], [-0.003, 1.775, 4.725], [-1.536, 9.77, 4.716], [-4.614, 9.771, 4.72], [0.003, 7.101, 4.716], [-3.071, 7.104, 4.715], [1.538, 4.437, 4.722], [-1.535, 4.437, 4.721], [-1.54, 11.547, 5.353], [1.533, 0.89, 5.366], [0.004, 8.879, 5.342], [-3.074, 8.881, 5.345], [1.538, 6.212, 5.355], [-1.534, 6.212, 5.352], [3.073, 3.547, 5.366], [0.002, 3.549, 5.364], [0.004, 8.875, 7.218], [-3.076, 8.878, 7.222], [-1.543, 11.546, 7.235], [-1.531, 6.209, 7.235], [1.537, 6.21, 7.239], [1.532, 0.89, 7.254], [0.004, 3.549, 7.253], [3.072, 3.545, 7.256], [-0.005, 10.652, 7.838], [-1.533, 7.99, 7.841], [-3.08, 10.652, 7.862], [-1.536, 2.66, 7.865], [-3.073, 5.324, 7.858], [0.003, 5.323, 7.891], [-0.003, -0.001, 7.9], [1.536, 2.659, 7.916], [-0.002, 10.644, 9.714], [-1.532, 7.993, 9.723], [-3.08, 10.636, 9.746], [-1.532, 2.668, 9.746], [-3.072, 5.328, 9.746], [0.004, 5.329, 9.794], [4.609, 2.66, 9.802], [1.538, 2.664, 9.827], [-3.085, 8.86, 10.334], [0.001, 8.881, 10.361], [-1.542, 6.227, 10.376], [-1.54, 11.517, 10.379], [1.551, 6.22, 10.388], [3.079, 3.568, 10.432], [-0.009, 3.554, 10.434], [-4.602, 11.519, 10.441], [-3.09, 8.538, 12.189], [-1.742, 6.523, 12.228], [-1.637, 11.405, 12.243], [0.2, 9.045, 12.236], [1.773, 6.144, 12.268], [3.082, 3.899, 12.307], [-4.397, 11.392, 12.315], [-0.323, 3.438, 12.32], [0.104, 7.143, 13.589], [-4.62, 9.498, 13.695], [-1.595, 9.575, 13.698], [3.164, 2.004, 13.699], [1.264, 4.373, 13.775], [0.272, 1.636, 13.853], [-1.656, 4.869, 13.851], [-1.851, 7.396, 15.715], [-3.837, 10.964, 16.062], [-0.046, 3.743, 16.185], [3.157, 3.45, 16.156], [-0.682, 10.551, 16.231], [1.229, 6.808, 16.213], [-2.915, 9.14, 19.154], [1.189, 1.96, 19.127], [-0.879, 5.586, 19.098], [-1.574, 12.242, 19.798], [2.518, 5.12, 19.767], [0.476, 8.742, 19.707], [-3.741, 11.037, 21.167], [0.313, 3.88, 21.032], [-1.652, 7.466, 21.083], [-4.311, 8.299, 21.547], [-0.251, 1.155, 21.554], [-2.328, 4.752, 21.468], [-1.852, 9.686, 22.74], [2.151, 2.658, 22.79], [0.182, 6.131, 22.726], [-5.242, 10.153, 23.573], [-1.12, 3.069, 23.45], [-3.06, 6.617, 23.505]]}, "structure_relaxed_in_r2scan": {"lattice_angstrom": [[4.614, 2.664, 0.0], [-6.152, 10.655, 0.0], [-1.325, 2.004, 41.13]], "species": ["Bi", "Bi", "Bi", "Pd", "Bi", "Bi", "Bi", "Pd", "Pd", "Pd", "Pd", "Pd", "Si", "Si", "Si", "Si", "Si", "Si", "Si", "Si", "Si", "C", "C", "C", "C", "C", "C", "C", "C", "Si", "Si", "Si", "Si", "Si", "Si", "Si", "Si", "C", "C", "C", "C", "C", "C", "C", "C", "Si", "Si", "Si", "Si", "Si", "Si", "Si", "Si", "C", "C", "C", "C", "C", "C", "C", "C", "Si", "Si", "Si", "Si", "Si", "Si", "Si", "Si", "C", "C", "C", "C", "C", "C", "C", "C", "Si", "Si", "Si", "Si", "Si", "Si", "Si", "Si", "C", "C", "C", "C", "C", "C", "C", "C", "Si", "Si", "Si", "Si", "Si", "Si", "Si", "Si", "C", "C", "C", "C", "C", "C", "C", "C", "Si", "Si", "Si", "Si", "Si", "Si", "Si", "Si", "C", "C", "C", "C", "C", "C", "C", "C", "Si", "Si", "Si", "Si", "Si", "Si", "Si", "Si", "C", "C", "C", "C", "C", "C", "C", "C", "Si", "Si", "Si", "Si", "Si", "Si", "Si", "Si", "C", "C", "C", "C", "C", "C", "C", "C", "Si", "Si", "Si", "Si", "Si", "Si", "Si", "Si", "Pd", "Pd", "Pd", "Pd", "Pd", "Pd", "Pd", "Bi", "Bi", "Bi", "Bi", "Bi", "Bi", "Bi", "Bi", "Bi", "Bi", "Bi", "Bi", "Pd", "Pd", "Pd", "Pd", "Pd", "Pd", "Bi", "Bi", "Bi", "Bi", "Bi", "Bi"], "cartesian_positions_angstrom": [[-2.011, 9.652, -15.532], [2.01, 4.631, -15.22], [0.204, 7.229, -15.222], [-0.826, 4.636, -14.877], [1.713, 1.084, -14.662], [-4.231, 7.738, -12.991], [4.02, 2.648, -12.949], [-2.718, 10.365, -12.894], [-1.307, 7.672, -12.795], [1.617, 7.874, -12.799], [1.248, 3.315, -12.803], [-1.438, 2.808, -12.749], [-0.61, 5.215, -12.596], [-3.05, 10.628, -10.509], [1.5, 2.72, -10.465], [-1.523, 7.974, -10.433], [-3.06, 5.331, -10.418], [-1.527, 2.68, -10.407], [-0.02, 5.332, -10.325], [-4.588, 7.982, -10.35], [4.602, 2.668, -10.328], [1.554, 0.908, -9.852], [1.533, 6.216, -9.772], [-1.532, 11.536, -9.781], [0.006, 8.868, -9.759], [-3.056, 8.878, -9.765], [3.062, 3.563, -9.76], [-1.551, 6.222, -9.715], [-0.012, 3.564, -9.709], [-4.606, 11.553, -7.918], [-3.068, 8.882, -7.884], [1.535, 6.218, -7.868], [-1.536, 11.538, -7.886], [0.002, 8.874, -7.871], [3.069, 3.56, -7.873], [-1.548, 6.22, -7.85], [-0.004, 3.555, -7.848], [-4.612, 9.777, -7.269], [-3.075, 12.432, -7.263], [0.005, 1.772, -7.252], [-1.534, 9.768, -7.246], [-0.001, 7.103, -7.235], [-3.082, 7.11, -7.234], [1.537, 4.445, -7.234], [-1.546, 4.44, -7.229], [-3.077, 12.43, -5.363], [0.004, 1.772, -5.357], [-1.537, 9.769, -5.355], [-4.613, 9.773, -5.367], [-0.0, 7.104, -5.348], [-3.079, 7.108, -5.349], [1.539, 4.442, -5.347], [-1.541, 4.44, -5.345], [-1.536, 11.546, -4.724], [1.541, 0.888, -4.721], [-0.001, 8.881, -4.715], [-3.077, 8.884, -4.72], [1.536, 6.216, -4.711], [-1.54, 6.218, -4.714], [3.078, 3.55, -4.72], [-0.0, 3.55, -4.718], [-1.538, 11.543, -2.832], [1.538, 0.888, -2.832], [0.0, 8.879, -2.832], [-3.076, 8.879, -2.832], [1.538, 6.215, -2.832], [-1.538, 6.215, -2.832], [3.076, 3.552, -2.832], [0.0, 3.552, -2.832], [0.0, 10.655, -2.209], [-3.076, 10.655, -2.209], [-3.076, 5.327, -2.209], [-1.538, 7.991, -2.209], [-1.538, 2.664, -2.209], [0.0, 5.327, -2.209], [0.0, 0.0, -2.209], [1.538, 2.664, -2.209], [0.0, 10.655, -0.315], [-3.076, 10.655, -0.315], [-3.076, 5.327, -0.315], [-1.538, 7.991, -0.315], [-1.538, 2.664, -0.315], [0.0, 5.327, -0.315], [0.0, 0.0, -0.315], [1.538, 2.664, -0.315], [-1.538, 11.543, 0.315], [1.538, 0.888, 0.315], [0.0, 8.879, 0.315], [-3.076, 8.879, 0.315], [1.538, 6.215, 0.315], [-1.538, 6.215, 0.315], [3.076, 3.552, 0.315], [0.0, 3.552, 0.315], [-1.538, 11.543, 2.203], [1.538, 0.888, 2.203], [0.0, 8.879, 2.203], [-3.076, 8.879, 2.203], [1.538, 6.215, 2.203], [-1.538, 6.215, 2.203], [3.076, 3.552, 2.203], [0.0, 3.552, 2.203], [-3.076, 12.431, 2.826], [0.0, 1.776, 2.826], [-1.538, 9.767, 2.826], [-4.614, 9.767, 2.826], [0.0, 7.103, 2.826], [-3.076, 7.103, 2.826], [1.538, 4.44, 2.826], [-1.538, 4.44, 2.826], [-3.078, 12.431, 4.72], [-0.001, 1.776, 4.725], [-1.536, 9.768, 4.716], [-4.614, 9.769, 4.719], [0.003, 7.1, 4.716], [-3.071, 7.102, 4.716], [1.539, 4.438, 4.722], [-1.536, 4.437, 4.722], [-1.539, 11.546, 5.351], [1.536, 0.889, 5.362], [0.004, 8.878, 5.343], [-3.074, 8.88, 5.346], [1.538, 6.213, 5.355], [-1.533, 6.212, 5.354], [3.075, 3.548, 5.362], [0.004, 3.552, 5.363], [0.007, 8.877, 7.223], [-3.073, 8.878, 7.226], [-1.54, 11.546, 7.235], [-1.529, 6.211, 7.242], [1.538, 6.214, 7.243], [1.534, 0.89, 7.253], [0.007, 3.552, 7.254], [3.074, 3.546, 7.253], [-0.002, 10.654, 7.836], [-1.529, 7.994, 7.845], [-3.077, 10.653, 7.858], [-1.535, 2.662, 7.855], [-3.071, 5.328, 7.864], [0.004, 5.327, 7.892], [-0.0, -0.001, 7.89], [1.539, 2.66, 7.905], [0.001, 10.649, 9.715], [-1.528, 7.997, 9.729], [-3.078, 10.634, 9.742], [-1.534, 2.669, 9.734], [-3.069, 5.33, 9.759], [0.006, 5.333, 9.804], [4.608, 2.658, 9.796], [1.537, 2.665, 9.82], [-3.081, 8.861, 10.336], [0.005, 8.889, 10.371], [-1.539, 6.236, 10.391], [-1.539, 11.517, 10.376], [1.558, 6.222, 10.396], [3.079, 3.568, 10.418], [-0.013, 3.552, 10.422], [-4.602, 11.517, 10.43], [-3.078, 8.568, 12.198], [-1.695, 6.558, 12.249], [-1.634, 11.412, 12.238], [0.175, 9.05, 12.252], [1.797, 6.121, 12.272], [3.085, 3.892, 12.288], [-4.408, 11.391, 12.299], [-0.339, 3.425, 12.3], [0.152, 7.147, 13.605], [-4.629, 9.507, 13.697], [-1.591, 9.593, 13.728], [3.16, 2.004, 13.686], [1.246, 4.329, 13.738], [0.27, 1.617, 13.83], [-1.653, 4.895, 13.859], [-1.843, 7.37, 15.688], [-3.813, 10.944, 16.101], [-0.032, 3.763, 16.178], [3.146, 3.473, 16.156], [-0.71, 10.559, 16.296], [1.2, 6.905, 16.373], [-2.923, 9.13, 19.136], [1.148, 1.984, 19.09], [-0.924, 5.553, 19.061], [-1.575, 12.266, 19.731], [2.511, 5.075, 19.757], [0.454, 8.75, 19.708], [-3.734, 11.064, 21.091], [0.273, 3.868, 21.018], [-1.67, 7.434, 21.067], [-4.313, 8.34, 21.512], [-0.242, 1.147, 21.555], [-2.355, 4.738, 21.414], [-1.85, 9.706, 22.687], [2.138, 2.65, 22.776], [0.177, 6.112, 22.714], [-5.229, 10.158, 23.545], [-1.152, 3.048, 23.46], [-3.094, 6.617, 23.472]]}}], "notes_on_the_results": {"notes": ["the search could add or remove atoms at the chemical potentials given, as if from a reservoir, and the interface energy includes what that gained; had the two crystals been their only source, with pure elements left over, the same cells would give 1.70 J/m², or less if those elements reacted in turn"]}, "run_times": ["structure search with the learned potential PET-MAD, 4 runs (190 to 208 atoms): 823 to 1,083 s each on 16 vCPUs (AMD EPYC).", "r²SCAN relaxation in our DFT code (196 atoms): 249 s on 16 vCPUs (AMD EPYC).", "r²SCAN single point in our DFT code (196 atoms): 582 s on 16 vCPUs (AMD EPYC)."]}